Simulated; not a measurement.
{"formula": "BiN2F3", "space_group": "P2_1/m", "property": "effective masses", "method": {"name": "r²SCAN+rVV10 without spin–orbit coupling or phonons, as the bare bands' conductivity masses, averaged over each edge's carriers at 300 K", "program": "The DFT code and BoltzTraP2 26.3.1"}, "notes": ["The layers lie in the ab plane.", "A carrier's mass is the harmonic mean over directions.", "The distance to the next band is the least at one k-point, among the states within 0.1 eV of the edge.", "Spin–orbit coupling on its heavy atoms can change the masses markedly.", "Values are capped at 50 mₑ. A heavier mass is only rough, and the interpolation's noise can make it far too light.", "Coordinates of k are in the reciprocal axes of the conventional cell.", "The remaining notes are on the crystal's structure and ground state.", "Without spin–orbit coupling, the gap in r²SCAN+rVV10 of a compound of Pb, Bi or Po can be far wider than the real one, as it is in PbTe and Bi₂Te₃.", "With spin–orbit coupling a gap in r²SCAN+rVV10 is usually too narrow, so it needn't be nearer the real one than the gap without."], "caution": "Some of these results are doubtful; see the notes after them.", "structure": {"cell": {"a": 4.421, "b": 7.145, "c": 6.659, "beta": 86.03}, "sites": [["Bi", "2e", -0.0869, 0.25, 0.0629], ["N", "2e", 0.257, 0.25, 0.4631], ["N", "2e", 0.4801, 0.25, 0.5246], ["F", "2e", 0.399, 0.25, -0.0042], ["F", "4f", -0.0654, 0.0556, 0.8206]], "relaxed_in": "r²SCAN+rVV10", "starting_structure": "a calculated one from the Alexandria database"}, "values": {"electron_mass_mₑ": 1.8, "electron_masses_by_direction_mₑ": {"normal to the bc plane": 1.3, "along c": 1.8, "along b": 3.4}, "electron_mass_within_layers_mₑ": 1.9, "electron_density_of_states_mass_mₑ": 3.2, "effective_density_of_conduction_states_at_300_K_per_cm3": 1.4e+20, "conduction_bottom_at": "near k = (0.37, 0, −0.02)", "distance_to_the_next_conduction_band_eV": 0.26, "hole_mass_mₑ": 3.3, "hole_masses_by_direction_mₑ": {"along a": 2.0, "along b": 2.4, "normal to the ab plane": "over 50"}, "hole_mass_within_layers_mₑ": 2.2, "hole_density_of_states_mass_mₑ": 8.3, "effective_density_of_valence_states_at_300_K_per_cm3": 5.9e+20, "valence_top_at": "near k = (0.5, 0.26, 0.08)", "distance_to_the_next_valence_band_eV": 0.0}, "ground_state": {"method": "r²SCAN+rVV10", "program": "dft", "energy_above_hull_meV_per_atom": 102, "magnetic_order": "none"}, "notes_on_the_results": {"notes": ["Holes, whose edge lies at a point near k = (0.5, 0.26, 0.08): 2.01 mₑ along a, 2.40 along b and over 350 normal to the ab plane, with a harmonic mean of 3.28. Within the layers the mass runs from 2.01 mₑ along a to 2.40 along b, with a harmonic mean of 2.19. Their density-of-states mass, with all bands and valleys, is 8.25 mₑ. At the edge's own wavevector, the next band lies 0.33 eV lower. Among the states within 0.1 eV of the edge, that vertical distance falls to zero.", "The remaining notes are on the crystal's structure and ground state.", "The crystal's relaxation moved far from the starting structure."], "on_the_method": {"known_error": "We have no test on bands as narrow as its holes', whose masses depend strongly on the functional, and whose real carriers often hop as small polarons."}}, "run_times": {"this_property": ["r²SCAN+rVV10 single point with band energies, 5 runs (12 atoms, 48 k-points): from 8 s (bands at 82 k-points) to 12 s (bands at 320 k-points) on 16 vCPUs (AMD EPYC), summing to 47 s.", "r²SCAN+rVV10 single point with band energies, 2 runs (12 atoms, 48 k-points): 6 s (bands at 14 k-points) and 8 s (bands at 2 k-points) on 4 vCPUs (AMD EPYC).", "BoltzTraP2, band interpolation and Boltzmann transport (12 atoms, 6 bands, 604 irreducible k-points): 25 s on 4 vCPUs (Intel Xeon).", "Together these used 15 vCPU-minutes."]}}